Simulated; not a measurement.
{"conductor": "NiSi (MnP type)", "space_group": "Pnma", "boundary": "(110) twin boundary", "disorientation_deg": 67, "guest": "W in place of Si", "series": ["The resistance that guests add to the (110) twin boundary of NiSi (MnP type)", "The resistance that W adds to conductors' grain boundaries"], "method": "Landauer transmission at zero bias between two semi-infinite perfect crystals, from plane-wave PAW DFT in our DFT code, in r²SCAN, PBEsol and LAK (the meta-GGA of Lebeda, Aschebrock and Kümmel), all on one structure. The junction's potential comes from a slab of 138 atoms, with about 15 Å or more of each crystal, k-points that span 38 Å or more, a Gaussian smearing of 0.1 eV and no search for lower electronic states. Each crystal's potential comes from a bulk run of its own. The plane waves fade out smoothly around 480 eV in r²SCAN, 360 eV in PBEsol and 570 eV in LAK. The conductance per area, G, is averaged over the electrons' energies at 300 K, with the atoms at rest, and is summed over 892 inequivalent k-points in r²SCAN, which the program refined. With G₁ and G₂ the perfect crystals' ballistic conductances, the specific resistance is 1/G − (1/G₁ + 1/G₂)/2, a formula that takes the arriving electrons' directions to be randomised. 1 fΩ m² is 10⁻¹⁵ Ω m². Those sizes and methods are of the cell with 2.94 guests per nm². The clean boundary has the same cutoffs, in its own repeat.", "structure_found_by": "The clean boundary is flat, ordered and at 0 K. 999 trials on interatomic potentials, ranked by the learned potential PET-MAD, proposed its forms, at the crystal's own composition. r²SCAN relaxed the best in a periodic bicrystal, whose boundaries are about 13 Å apart, and this is the lowest that ended soundly, or the simplest that ties with it. It was then set between two perfect crystals at r²SCAN's lattice, which were held at the offset of that bicrystal's grains, and r²SCAN relaxed the 18 Å between them again, in a slab with about 7 Å or more of each. At 1.47 guests per nm², a learned potential proposed the guest's sites, r²SCAN relaxed 5 of them, and the lowest sound one was taken. Each denser cell starts from that site in a smaller repeat, with no new search, so it needn't be the lowest form at its coverage, and whether it would form wasn't calculated. Every cell was relaxed as a bicrystal with guests at one of its two boundaries, whose grains could part and slide, and then between perfect crystals as the clean one was. The guests are an ordered array, and not a random one. The dilute guest had no moment over 0.1 μB, so no cell has spin.", "tests": "On 15 ordered grain boundaries in 11 conductors, 25 Å of each crystal in the slab changed the resistance by at most 0.5%. Relaxing a region about 10 Å thicker around each of those boundaries changed its resistance by at most 2%. As a second code, SIESTA with TBtrans repeated 200 of our smaller ordered boundaries in PBEsol, on the same structures and by the same formula. Of those, 95 had a guest, and 183 were drawn at random. It gave no result on 2 more. Our DFT code's whole resistance differed from SIESTA's by a median 1.3%, and by at most 20%. In seven null tests, in which the guest was the host's own atom in a shaken supercell, the resistance came within 1.5% of the clean boundary's, and our margin for a real change is twice that. Without the refined run, what the guests add in the main method moved by a median 0.2% of the clean boundary's resistance, and by at most 3%, in 51 cells of 19 cases. A null test at copper's coherent twin was then 3.6% off, so without that run the margin is 7% at a boundary that reflects under a tenth.", "lab_check": "We found no usable measurement of what a known amount of an impurity adds to a boundary's resistance. On elemental metals' clean boundaries this method missed its lab check, as in earlier studies, since real polycrystals resisted up to several times as much.", "the_dilute_site": {"about": "In r²SCAN, PBEsol and RPBE, on r²SCAN's structures, scaled to each method's lattice, at a fixed length and at 0 K. A negative energy favours the boundary over the guest's lowest such site in the bulk. In 20 tests, twice the area moved such an energy by about 0.04 eV on average (3 to 6% of the mean size), and by 0.2 eV at most. The lab check above isn't of these energies.", "sort": "in place of Si", "distance_from_the_boundary's_plane_A": 0.24, "segregation_energy_eV": {"r²SCAN": -1.41, "PBEsol": -1.33, "RPBE": -1.32}}, "by_coverage": [{"guests_per_nm2": 1.47, "guests'_spacing_along_their_rows_and_between_those_A": [8.3, 8.2], "doubts": ["Some of these results are doubtful; see the notes after them."], "results": {"r²SCAN": {"specific_resistance_fOhm_m2": 1.56, "conductance_per_fOhm_m2": 0.3109, "perfect_crystal's_ballistic_conductance_per_fOhm_m2": 0.605, "percent_of_channels_reflected": 48.6, "program's_estimate_of_the_k_sum's_error_in_the_conductance_percent": 0.8}, "PBEsol": {"specific_resistance_fOhm_m2": 1.53, "conductance_per_fOhm_m2": 0.3178, "perfect_crystal's_ballistic_conductance_per_fOhm_m2": 0.617, "percent_of_channels_reflected": 48.5, "program's_estimate_of_the_k_sum's_error_in_the_conductance_percent": 0.8}, "LAK": {"specific_resistance_fOhm_m2": 1.57, "conductance_per_fOhm_m2": 0.3083, "perfect_crystal's_ballistic_conductance_per_fOhm_m2": 0.599, "percent_of_channels_reflected": 48.5, "program's_estimate_of_the_k_sum's_error_in_the_conductance_percent": 0.8}}, "clean_boundary's_specific_resistance_fOhm_m2": {"r²SCAN": 1.17, "PBEsol": 1.15, "LAK": 1.19}, "added_resistance_fOhm_m2": {"r²SCAN": 0.39, "PBEsol": 0.38, "LAK": 0.39}, "added_as_percent_of_the_clean": {"r²SCAN": 34, "PBEsol": 33, "LAK": 33}, "agreement": "All 3 methods with a value have it raise the resistance, by 33% to 34%.", "in_r²SCAN": {"guest's_neighbours_within_1.25_times_its_shortest_bonds_A": {"Si": [2.41, 2.54, 2.64], "Ni": [2.45, 2.52, 2.53, 2.56, 2.56, 2.64, 2.74]}, "widening_over_the_clean_boundary_A": 0.06, "grains'_slide_from_the_start_A": 0.03, "largest_change_in_a_distance_under_3.5_A_from_the_start_A": 0.03, "guest's_Bader_charge_e": 0.64}, "notes_on_the_results": {"doubts": ["In r²SCAN and PBEsol and LAK this cell or the clean one lacks the second, refined self-consistent run, so their difference is less sure."]}}, {"guests_per_nm2": 2.94, "guests'_spacing_along_their_rows_and_between_those_A": [5.6, 6.1], "doubts": ["Some of these results are doubtful; see the notes after them."], "results": {"r²SCAN": {"specific_resistance_fOhm_m2": 1.96, "conductance_per_fOhm_m2": 0.2772, "perfect_crystal's_ballistic_conductance_per_fOhm_m2": 0.606, "percent_of_channels_reflected": 54.2, "program's_estimate_of_the_k_sum's_error_in_the_conductance_percent": 0.7}, "PBEsol": {"specific_resistance_fOhm_m2": 1.88, "conductance_per_fOhm_m2": 0.2856, "perfect_crystal's_ballistic_conductance_per_fOhm_m2": 0.616, "percent_of_channels_reflected": 53.7, "program's_estimate_of_the_k_sum's_error_in_the_conductance_percent": 0.7}, "LAK": {"specific_resistance_fOhm_m2": 2.0, "conductance_per_fOhm_m2": 0.2724, "perfect_crystal's_ballistic_conductance_per_fOhm_m2": 0.6, "percent_of_channels_reflected": 54.6, "program's_estimate_of_the_k_sum's_error_in_the_conductance_percent": 0.8}}, "clean_boundary's_specific_resistance_fOhm_m2": {"r²SCAN": 1.17, "PBEsol": 1.15, "LAK": 1.19}, "added_resistance_fOhm_m2": {"r²SCAN": 0.79, "PBEsol": 0.73, "LAK": 0.82}, "added_as_percent_of_the_clean": {"r²SCAN": 67, "PBEsol": 64, "LAK": 69}, "agreement": "All 3 methods with a value have it raise the resistance, by 64% to 69%.", "in_r²SCAN": {"guest's_neighbours_within_1.25_times_its_shortest_bonds_A": {"Si": [2.41, 2.53, 2.64], "Ni": [2.46, 2.57, 2.57, 2.58, 2.62, 2.66, 2.74]}, "widening_over_the_clean_boundary_A": 0.11, "grains'_slide_from_the_start_A": 0.12, "largest_change_in_a_distance_under_3.5_A_from_the_start_A": 0.17, "guest's_Bader_charge_e": 0.61}, "notes_on_the_results": {"doubts": ["In r²SCAN and PBEsol and LAK this cell or the clean one lacks the second, refined self-consistent run, so their difference is less sure."]}}], "the_boundary": {"about": "In r²SCAN, for the clean boundary in the periodic bicrystal. A bond joins unlike atoms within 2.94 Å. An atom is disturbed if its neighbours lie, as a root mean square, over a tenth of the shortest bond from their places in either grain.", "lattice_constants_A": [5.111, 3.345, 5.569], "energy_J_m2": 0.647, "excess_volume_A3_per_A2": -0.05, "repeat's_area_A2": 34.0, "the_boundary's_plane_is": "a glide plane", "disturbed_atoms_per_nm2": 35.3, "net_bonds_missing_per_nm2": 0.0, "shortest_distances_A": {"bicrystal": {"Ni–Ni": 2.6, "Ni–Si": 2.25, "Si–Si": 2.5}, "bulk": {"Ni–Ni": 2.64, "Ni–Si": 2.26, "Si–Si": 2.65}}}, "structure_at_2.94_guests_per_nm2": {"guest's_place_among_the_atoms_between_counted_from_0": 24, "repeat_in_the_plane_A": [[5.5689, 0.0, 0.0], [0.0, 6.1081, 0.0]], "lower_crystal": {"fills_the_heights_below_A": 3.458, "vectors_A": [[5.5689, 0.0, 0.0], [0.0, 6.1081, 0.0], [0.0, -1.8314, 2.7987]], "atoms_A": [["Ni", 8.011, 5.062, 5.579], ["Ni", 5.226, 6.219, 8.335], ["Ni", 5.907, 8.357, 9.734], ["Ni", 8.691, 7.2, 6.978], ["Si", 4.639, 5.794, 6.058], ["Si", 7.423, 5.487, 7.856], ["Si", 9.279, 7.625, 9.255], ["Si", 6.495, 7.932, 7.457]]}, "atoms_between_A": [["Si", 3.71, 5.186, 3.661], ["Ni", 0.34, 5.911, 4.135], ["Ni", 3.126, 2.932, 4.174], ["Si", 0.929, 3.666, 4.665], ["Si", 1.856, 1.214, 5.043], ["Ni", 5.226, 1.956, 5.521], ["Ni", 2.442, 5.067, 5.588], ["Si", 4.647, 5.785, 6.053], ["Si", 3.707, 3.355, 6.465], ["Ni", 0.335, 4.073, 6.967], ["Ni", 3.133, 1.102, 6.96], ["Si", 0.95, 1.832, 7.419], ["Si", 1.844, 5.506, 7.859], ["Ni", 5.246, 0.135, 8.302], ["Ni", 2.441, 3.25, 8.399], ["Si", 4.622, 4.048, 8.901], ["Si", 3.75, 1.555, 9.184], ["Ni", 0.336, 2.343, 9.634], ["Ni", 3.121, 5.461, 9.748], ["Si", 0.861, 6.093, 10.313], ["Si", 1.876, 3.806, 10.686], ["Ni", 2.392, 1.545, 10.982], ["Ni", 5.168, 4.302, 11.258], ["Si", 4.616, 2.054, 11.523], ["W", 3.485, 5.918, 12.343], ["Ni", 0.439, 0.508, 12.536], ["Ni", 3.061, 3.391, 12.626], ["Si", 0.912, 2.684, 13.078], ["Si", 1.653, 5.012, 13.625], ["Ni", 5.097, 4.35, 13.911], ["Ni", 2.362, 1.288, 14.119], ["Si", 4.619, 0.551, 14.48], ["Si", 3.644, 2.959, 14.929], ["Ni", 0.261, 2.252, 15.394], ["Ni", 3.063, 5.24, 15.418], ["Si", 0.807, 4.499, 15.906], ["Si", 1.779, 0.834, 16.324], ["Ni", 5.144, 0.124, 16.773], ["Ni", 2.358, 3.1, 16.83], ["Si", 4.554, 2.379, 17.319], ["Si", 3.622, 4.827, 17.696], ["Ni", 0.254, 4.095, 18.186], ["Ni", 3.039, 0.974, 18.241], ["Si", 0.836, 0.242, 18.707], ["Si", 1.762, 2.684, 19.109], ["Ni", 5.137, 1.953, 19.59], ["Ni", 2.355, 4.941, 19.625], ["Si", 4.549, 4.208, 20.105], ["Si", 3.627, 0.538, 20.51], ["Ni", 0.254, 5.916, 20.984], ["Ni", 3.038, 2.791, 21.021], ["Si", 0.842, 2.065, 21.506]], "upper_crystal": {"fills_the_heights_above_A": 21.702, "vectors_A": [[-5.5689, 0.0, 0.0], [0.0, -6.1081, 0.0], [0.0, 1.8314, 2.7987]], "atoms_A": [["Ni", 3.034, 5.234, 15.427], ["Ni", 5.818, 4.077, 18.182], ["Ni", 5.138, 1.939, 19.582], ["Ni", 2.353, 3.096, 16.826], ["Si", 6.406, 4.502, 15.906], ["Si", 3.621, 4.809, 17.704], ["Si", 1.765, 2.671, 19.103], ["Si", 4.55, 2.364, 17.305]]}}, "run_times": ["r²SCAN relaxation between two leads, in our DFT code (92 atoms): 12 s on one H200.", "r²SCAN relaxation of a bicrystal and its third vector, in our DFT code (144 atoms): 83 s on 32 vCPUs (AMD EPYC).", "r²SCAN relaxation of a bicrystal and its third vector, in our DFT code (144 atoms): 18 s on one H200.", "r²SCAN relaxation between two leads, in our DFT code, 2 runs (92 to 184 atoms): 85 to 234 s each on 32 vCPUs (AMD EPYC).", "r²SCAN transmission in our DFT code (276 atoms): 288 s on one H100.", "PBEsol transmission in our DFT code (276 atoms): 243 s on one H100.", "LAK transmission in our DFT code (276 atoms): 492 s on one H100.", "r²SCAN transmission in our DFT code, 2 runs (138 atoms): 1,313 to 3,062 s each on 32 vCPUs (AMD EPYC, AMD EPYC 9755).", "PBEsol transmission in our DFT code, 2 runs (138 atoms): 1,944 to 2,926 s each on 32 vCPUs (AMD EPYC 9755, Intel Xeon).", "LAK transmission in our DFT code, 2 runs (138 atoms): 2,630 to 4,557 s each on 32 vCPUs (AMD EPYC, Intel Xeon).", "r²SCAN relaxation of a bicrystal and its third vector, in our DFT code, 2 runs (72 atoms): 42 to 95 s each on 16 vCPUs (AMD EPYC)."]}